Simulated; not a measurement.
{"formula": "Ba6Pd2Au", "space_group": "C2/m", "property": "relaxed structure and formation energy", "method": {"name": "r²SCAN+rVV10", "program": "dft", "known_error": "On layered crystals in our tests, it missed measured formation enthalpies by 0.08 eV per atom and volumes by 1.9% on average. Its competing phases and elements may have used any of our builds. Put on one zero, their energies agreed within 0.13 meV per atom in nine of ten, but about one magnetic run in fifty ended in another state."}, "notes": ["A learned potential took the relaxation's first steps, and DFT finished it. No distortion of lower symmetry was looked for, except any that an order of spins or orbitals brings, so the crystal may be unstable against one.", "The values with spin–orbit coupling rest on a further run, with no atom moved and the spins started along c. All the others leave it out.", "The hull is built from a list of measured and predicted phases of these elements, in the same method. Most of those were relaxed by a learned potential and then loosely by DFT, which in a few left the potential's cell as it was.", "In our tests the cohesive energies of 22 transition metals missed by 0.4 eV per atom on average, and a compound carries its elements' errors in proportion.", "The states at the Fermi level are averaged over about 0.1 eV.", "A label such as Ba1 counts that element's sites, in the structure's order.", "The formation energy is relative to bcc Ba, fcc Pd (ferromagnetic in r²SCAN+rVV10, unlike the real metal; the moments lower that metal by about 10 meV per Pd atom) and fcc Au.", "Our list of phases has no other structure of this formula, so none was compared."], "caution": "Some of these results are doubtful; see the notes after them.", "values": {"formation_energy_eV_per_atom": -0.445, "energy_above_hull_meV_per_atom": 8, "cohesive_energy_eV_per_atom": 3.34, "band_gap_eV": 0.0, "states_at_fermi_level_per_eV_per_atom": 0.72, "unenhanced_sommerfeld_coefficient_mJ_per_K2_per_mol_of_atoms": 1.71, "density_g_per_cm3": 5.03, "volume_Å3_per_atom": 45.28, "magnetic_order": "ferromagnetic", "kind_of_order_is_decided_in_this_method": false, "net_moment_μB_per_formula_unit": 0.59, "formation_energy_with_spin_orbit_eV_per_atom": -0.442, "band_gap_with_spin_orbit_eV": 0.0, "states_at_fermi_level_with_spin_orbit_per_eV_per_atom": 0.71, "dimensions_of_bonding": 2, "is_polar": false, "nearest_neighbours_Å": {"Ba–Pd": 3.14, "Ba–Au": 3.23}, "neighbours": {"Ba1": "2 Pd at 3.15 Å and 1 Au at 3.25 Å", "Ba2": "3 Pd (2 at 3.17 and 1 at 3.18 Å)", "Ba3": "1 Pd at 3.14 Å and 2 Au at 3.23 Å", "Pd": "6 Ba at 3.14 to 3.18 Å [octahedron, angles 86 to 94°]", "Au": "6 Ba (4 at 3.23 and 2 at 3.25 Å) [octahedron, angles 85 to 95°]"}, "lowest_mixture_of_other_formulas": [{"formula": "Ba2Pd", "space_group": "R3m", "share_of_atoms": 0.542, "formation_energy_eV_per_atom": -0.415, "structure_is_from": "OQMD"}, {"formula": "Ba3Au2", "space_group": "R-3", "share_of_atoms": 0.278, "formation_energy_eV_per_atom": -0.629, "structure_is_from": "the Materials Project"}, {"formula": "Ba10Pd3", "space_group": "C2", "share_of_atoms": 0.181, "formation_energy_eV_per_atom": -0.3, "structure_is_from": "our own calculations"}], "energy_above_that_mixture_meV_per_atom": 8}, "structure": {"cell": {"a": 19.842, "b": 4.619, "c": 9.064, "beta": 101.12}, "sites": [["Ba", "4i", 0.1662, 0, 0.0972], ["Ba", "4i", 0.1706, 0, 0.5748], ["Ba", "4i", 0.4944, 0, 0.7482], ["Pd", "4i", 0.3334, 0, 0.6657], ["Au", "2a", 0, 0, 0]], "relaxed_in": "r²SCAN+rVV10", "before_relaxation": {"source": "a calculated one from the Alexandria database", "space_group": "C2/m", "cell": {"a": 20.151, "b": 4.711, "c": 9.279, "beta": 101.53}, "sites": [["Ba", "4i", 0.1664, 0, 0.1002], ["Ba", "4i", 0.1705, 0, 0.5714], ["Ba", "4i", 0.494, 0, 0.7519], ["Pd", "4i", 0.333, 0, 0.666], ["Au", "2a", 0, 0, 0]]}}, "notes_on_the_results": {"notes": ["The strongest bonds, judged by their lengths, form layers, and the shortest contact between those is Ba–Ba at 4.55 Å.", "The magnetic order is undecided, since no order with opposed spins was tried. DFT often gives a metal weak moments that the real one lacks, so this one's may not be real.", "The Ba–Ba contact of 4.55 Å isn't counted as a bond, but is at most 5% longer than the bonds in Ba metal, so the crystal's bonding may well be three-dimensional after all."]}, "run_times": {"relaxation_and_ground_state": ["The learned potential PET-MAD, first guess at the structure, which DFT may not use (9 atoms): 16 s on 4 vCPUs (Intel Xeon).", "r²SCAN+rVV10 single point, 2 runs (9 atoms): 13 s (96 k-points, light settings) and 27 s (25 k-points, spin-polarised) on 4 vCPUs (AMD EPYC).", "r²SCAN+rVV10 single point, 2 runs (9 atoms, 96 k-points, spin-polarised, light settings): 15 to 24 s each on 16 vCPUs.", "r²SCAN+rVV10 relaxation, 4 runs (9 atoms): from 21 s (96 k-points, 6 steps) to 50 s (240 k-points, spin-polarised, 2 steps) on 16 vCPUs, summing to 2.3 min.", "r²SCAN+rVV10 single point with band energies (9 atoms, 240 k-points, bands at 182 k-points, spin-polarised): 57 s on 16 vCPUs (AMD EPYC).", "r²SCAN+rVV10 single point with density of states (9 atoms, 64 k-points, 512-point k-mesh for the density of states, spin-polarised): 32 s on 16 vCPUs (AMD EPYC).", "r²SCAN+rVV10+SOC single point with density of states (9 atoms, 64 k-points, 512-point k-mesh for the density of states): 7.3 min on 16 vCPUs (AMD EPYC).", "Together these used 3.2 vCPU-hours."]}}